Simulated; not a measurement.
{"formula": "ZnCr2O4", "space_group": "Fd-3m", "property": "the electronic and static permittivities, Born charges and optical vibrations at Γ", "method": {"name": "the dielectric response, starting from the crystal as relaxed in PBE+U (U = 2.8 eV on Cr)", "program": "our DFT code", "run_in": "PBE+U", "as_run": ["Our DFT code calculated the response to a field and the vibrations at Γ by perturbation theory in PBE+U, for the relaxed crystal, in its magnetic order and averaged over that order's domains."], "by_quantity": ["birefringence: PBE+U, of the electrons alone, at long wavelengths; in size", "refractive index: PBE+U, of the electrons alone, at long wavelengths"], "in_general": "Perturbation theory gives the electronic permittivity and, except in most magnets, the Born charges. Where it can't take the ground state's functional, another stands in. Harmonic vibrations give the ions' part. Against measurements, r²SCAN's electronic permittivity was typically 5% off (HSE06's 2%), at worst 31% high or 66% low, and the top frequency 3%. Across 120 crystals, r²SCAN's static permittivity was typically 4% off below 20, and 21% above. Our DFT code gives the electrons' response and force constants. A repeat uses VASP. Our own scripts take slopes where runs give only forces or Berry phases, impose symmetry and sum rules, find the modes, and apply Gonze and Lee's formulas."}, "notes": ["Our DFT code calculated the response to a field and the vibrations at Γ by perturbation theory in PBE+U, for the relaxed crystal, in its magnetic order and averaged over that order's domains."], "values": {"electronic_permittivity": 5.14, "static_permittivity": 10.2, "refractive_index": 2.268, "birefringence": 0, "lowest_optical_vibration_at_Γ_in_cm⁻¹": 173, "highest_vibration_at_Γ_without_the_longitudinal_shift_in_cm⁻¹": 643, "highest_vibration_at_Γ_with_the_longitudinal_shift_in_cm⁻¹": 665}, "structure": {"origin_choice": 2, "cell": {"a": 8.427}, "sites": [["Zn", "8a", 0.125, 0.125, 0.125], ["Cr", "16d", 0.5, 0.5, 0.5], ["O", "32e", 0.2615, 0.2615, 0.2615]], "relaxed_in": "PBE+U (U = 2.8 eV on Cr)", "starting_structure": "a measured one from the Crystallography Open Database"}, "notes_on_the_results": {"notes": ["Electronic permittivity ε∞, with the ions held: 5.14. Well below the gap and above the vibrations, the mean gives a refractive index of 2.268.", "Born charges in e, as means over directions: Zn +2.34, Cr +2.91 (principal values +2.30, +2.30 and +4.15), O −2.04.", "Static permittivity, with the ions free and the cell held: 10.2. Of the 5.04 that the ions add to the mean, 3.17 comes from the vibration at 470 cm⁻¹ (kinetic energy 67% O and 33% Cr), 0.87 from that at 177 cm⁻¹ (59% Zn, 28% Cr and 13% O) and 0.60 from that at 573 cm⁻¹ (76% O and 24% Cr). The polar vibrations' mean frequency, weighted by what each adds and taken over inverse squares, is 327 cm⁻¹.", "Optical vibrations at Γ, without the longitudinal shift, in cm⁻¹: 173 (×3), 177* (×3), 201 (×3), 299 (×2), 347* (×3), 413 (×3), 433 (×2), 439, 441 (×3), 467 (×2), 470* (×3), 475 (×3), 568 (×3), 573* (×3), 615, 643. Those marked * are infrared-active. The lowest one's kinetic energy is 96% Zn, and the highest one's 100% O. With the field that a long polar wave brings, the highest frequency in any direction is 665 cm⁻¹, and that vibration's kinetic energy is 71% O and 27% Cr."]}, "run_times": {"this_calculation": ["Our DFT code, PBE+U DFPT Γ-point phonons, permittivity and Born charges with their ground state (28 atoms, 64 k-points, spin-polarised): 44 min on 16 vCPUs (Intel Xeon)."]}}